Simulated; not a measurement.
{"formula": "TiV3Ru4", "space_group": "Pmmm", "property": "relaxed structure and formation energy", "method": {"name": "r²SCAN", "program": "dft", "known_error": "On magnetic metals in our tests, it missed measured formation enthalpies by 0.08 eV per atom and volumes by 2% on average. Its competing phases and elements may have used any of our builds. Put on one zero, their energies agreed within 0.13 meV per atom in nine of ten, but about one magnetic run in fifty ended in another state."}, "notes": ["A learned potential took the relaxation's first steps, and DFT finished it. No distortion of lower symmetry was looked for, except any that an order of spins or orbitals brings, so the crystal may be unstable against one.", "The hull is built from a list of measured and predicted phases of these elements, in the same method. Most of those were relaxed by a learned potential and then loosely by DFT, which in a few left the potential's cell as it was.", "In our tests the cohesive energies of 22 transition metals missed by 0.4 eV per atom on average, and a compound carries its elements' errors in proportion.", "The states at the Fermi level are averaged over about 0.1 eV.", "A label such as V1 counts that element's sites, in the structure's order.", "The formation energy is relative to ω-Ti (lower in r²SCAN than its usual form), bcc V and hcp Ru.", "Our list of phases has no other structure of this formula, so none was compared.", "r²SCAN can give a metal moments that are too large, or that the real one lacks, and can choose the wrong order."], "values": {"formation_energy_eV_per_atom": -0.43, "energy_above_hull_meV_per_atom": 26, "cohesive_energy_eV_per_atom": 5.92, "band_gap_eV": 0.0, "states_at_fermi_level_per_eV_per_atom": 0.93, "unenhanced_sommerfeld_coefficient_mJ_per_K2_per_mol_of_atoms": 2.2, "density_g_per_cm3": 9.18, "volume_Å3_per_atom": 13.67, "magnetic_order": "ferromagnetic", "kind_of_order_is_decided_in_this_method": true, "net_moment_μB_per_formula_unit": 2.24, "dimensions_of_bonding": 3, "is_polar": false, "nearest_neighbours_Å": {"V–Ru": 2.58, "Ti–Ru": 2.61}, "neighbours": {"Ti": "8 Ru (4 at 2.61 and 4 at 2.62 Å), 2 Ti at 3.01 Å and 4 V at 3.04 Å", "V1": "8 Ru (4 at 2.60 and 4 at 2.61 Å) and 6 V (4 at 2.98 and 2 at 3.01 Å)", "V2": "8 Ru (2 at 2.58, 4 at 2.61 and 2 at 2.64 Å), 4 V (2 at 2.98 and 2 at 3.01 Å) and 2 Ti at 3.04 Å", "Ru1": "4 Ti at 2.61 Å, 4 V at 2.64 Å and 6 Ru (2 at 3.01 and 4 at 3.02 Å)", "Ru2": "8 V (4 at 2.58 and 4 at 2.61 Å) and 6 Ru (4 at 3.00 and 2 at 3.01 Å)", "Ru3": "6 V (2 at 2.60 and 4 at 2.61 Å), 2 Ti at 2.62 Å and 6 Ru (2 at 3.00, 2 at 3.01 and 2 at 3.02 Å)"}, "lowest_mixture_of_other_formulas": [{"formula": "V5Ru3", "space_group": "Cmmm", "share_of_atoms": 0.375, "formation_energy_eV_per_atom": -0.367, "structure_is_from": "Alexandria"}, {"formula": "V3Ru5", "space_group": "Pbam", "share_of_atoms": 0.375, "formation_energy_eV_per_atom": -0.29, "structure_is_by_analogy": true}, {"formula": "TiRu", "space_group": "Pm-3m", "share_of_atoms": 0.25, "formation_energy_eV_per_atom": -0.839, "structure_is_from": "the Materials Project"}], "energy_above_that_mixture_meV_per_atom": 26}, "structure": {"cell": {"a": 3.014, "b": 4.256, "c": 8.526}, "sites": [["Ti", "1a", 0, 0, 0], ["V", "1c", 0, 0, 0.5], ["V", "2r", 0, 0.5, 0.2546], ["Ru", "1f", 0.5, 0.5, 0], ["Ru", "1h", 0.5, 0.5, 0.5], ["Ru", "2s", 0.5, 0, 0.2516]], "relaxed_in": "r²SCAN", "before_relaxation": {"source": "a calculated one from the Alexandria database", "space_group": "Pmmm", "cell": {"a": 3.025, "b": 4.288, "c": 8.583}, "sites": [["Ti", "1a", 0, 0, 0], ["V", "1c", 0, 0, 0.5], ["V", "2r", 0, 0.5, 0.2552], ["Ru", "1f", 0.5, 0.5, 0], ["Ru", "1h", 0.5, 0.5, 0.5], ["Ru", "2s", 0.5, 0, 0.2508]]}}, "run_times": {"relaxation_and_ground_state": ["The learned potential PET-OMat, first guess at the structure, which DFT may not use (8 atoms): 8 s on 4 vCPUs (Intel Xeon).", "r²SCAN single point, 8 runs: from 8 s (8 atoms, 288 k-points, light settings) to 48 s (16 atoms, 128 k-points, spin-polarised, light settings) on 4 vCPUs (AMD EPYC), summing to 2.5 min.", "r²SCAN single point, 10 runs (spin-polarised): from 15 s (16 atoms, 128 k-points, light settings) to 34 s (16 atoms, 400 k-points) on 16 vCPUs (AMD EPYC), summing to 3.4 min.", "r²SCAN relaxation, 6 runs (spin-polarised): from 16 s (8 atoms, 324 k-points, 5 steps) to 43 s (16 atoms, 180 k-points, 7 steps) on 16 vCPUs (AMD EPYC), summing to 2.8 min.", "r²SCAN single point, 3 runs (16 atoms, spin-polarised, light settings): from 29 s (128 k-points) to 42 s (144 k-points) on 16 vCPUs (AMD EPYC), summing to 1.8 min.", "r²SCAN single point, 2 runs (16 atoms, 128 k-points, spin-polarised, light settings): 67 to 90 s each on 4 vCPUs (AMD EPYC).", "r²SCAN single point with band energies (8 atoms, 768 k-points, bands at 342 k-points, spin-polarised): 26 s on 16 vCPUs (AMD EPYC).", "Together these used 2.6 vCPU-hours."]}}